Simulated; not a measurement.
{"formula": "Li2CoCrS4", "space_group": "C2/m", "property": "electric field gradients and quadrupole couplings", "method": {"name": "r²SCAN", "program": "dft", "known_error": "In our tests on 74 crystals, none a known magnet or with a U, 83 quadrupole couplings lay typically 10% from the measured ones, but small ones can be far off, and in four salts with nearly degenerate d orbitals Fe's Mössbauer splittings were mostly 1.6 to 3 times too large."}, "notes": ["The gradients are for atoms at rest. Vzz is the tensor's principal value of largest size. A coupling is the size of eQVzz/h, for the isotope's tabulated quadrupole moment Q (Stone, IAEA, INDC(NDS)-0833, 2021). A site's number counts its element's sites in the structure's order.", "The gradients are those of the magnetic state, whose order, uneven filling of the orbitals or slight distortion can give a site a gradient or an asymmetry that the structure's symmetry forbids. Where it makes a site's atoms differ, the largest is given. An NQR line leaves out the hyperfine field of that order, which would split it.", "The remaining notes are on the crystal's structure and ground state.", "r²SCAN can choose the wrong magnetic order, or give one to a crystal that really has none."], "caution": "The crystal's structure or ground state is in some doubt; see the notes after the results.", "structure": {"cell": {"a": 13.182, "b": 3.418, "c": 5.947, "beta": 116.36}, "sites": [["Li", "4i", 0.2479, 0, 0.2397], ["Co", "2a", 0, 0, 0], ["Cr", "2d", 0, 0.5, 0.5], ["S", "4i", 0.11, 0, 0.7851], ["S", "4i", 0.395, 0, 0.7394]], "relaxed_in": "r²SCAN", "starting_structure": "a calculated one, made by putting other elements into a structure from the Materials Project or the Crystallography Open Database and relaxing it with the learned potential PET-OMat"}, "values": {"sites": {"Li": {"Vzz_1e21_V_per_m2": -0.02, "asymmetry": 0.58, "isotope": "7Li", "quadrupole_coupling_size_MHz": 0.019, "highest_NQR_line_MHz": 0.01}, "Co": {"Vzz_1e21_V_per_m2": 1.21, "asymmetry": 0.3, "Vzz_axis": "at 54° to its shortest bond (to S)", "isotope": "59Co", "quadrupole_coupling_size_MHz": 12.3, "highest_NQR_line_MHz": 2.61}, "Cr": {"Vzz_1e21_V_per_m2": -0.97, "asymmetry": 0.41, "isotope": "53Cr", "quadrupole_coupling_size_MHz": 3.53, "highest_NQR_line_MHz": 1.81}, "S1": {"Vzz_1e21_V_per_m2": 4.83, "asymmetry": 0.4, "isotope": "33S", "quadrupole_coupling_size_MHz": 8.11, "highest_NQR_line_MHz": 4.16}, "S2": {"Vzz_1e21_V_per_m2": -5.18, "asymmetry": 0.32, "isotope": "33S", "quadrupole_coupling_size_MHz": 8.7, "highest_NQR_line_MHz": 4.42}}}, "ground_state": {"method": "r²SCAN", "program": "dft", "energy_above_hull_meV_per_atom": 23, "magnetic_order": "antiferromagnetic"}, "notes_on_the_results": {"notes": ["By Löwdin's projections, Co's d orbitals hold 7.72 electrons, and dxy + dx²−y² − (dxz + dyz)/2 − dz² is +0.01, with z along the axis of Vzz. These counts move charge from anions to cations, so they compare only between sites with like neighbours, and to about 0.03 electron. A positive imbalance makes Vzz more positive, but uneven p orbitals, which aren't counted, often outweigh it.", "The remaining notes are on the crystal's structure and ground state.", "Without a U, the gap in r²SCAN of a compound with moments on an open d shell can be several times too narrow."]}, "run_times": {"this_property": ["r²SCAN single point with electric field gradients (16 atoms, 200 k-points, spin-polarised): 34 s on 16 vCPUs (Intel Xeon).", "r²SCAN single point (16 atoms, 200 k-points, spin-polarised): 23 s on 16 vCPUs (Intel Xeon).", "Together these used 15 vCPU-minutes."]}}